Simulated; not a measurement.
{"formula": "C4H4BrKN2O3", "space_group": "P2_1/c", "property": "Bader charges", "method": {"name": "r²SCAN+rVV10, with Bader's analysis of the density", "program": "our DFT code", "known_error": "In our tests on over 100 crystals, our DFT code's and VASP's mean charges of an element differed by 0.01 e in the median, and by about 0.3 e at most, in perchlorates, where our DFT code's match a calculation with all the electrons."}, "notes": ["Sites are numbered by element in the order of the structure's list, and are given only where an element's atoms differ by 0.05 e or more.", "A Bader charge is not an oxidation state: in a salt it's usually smaller, and in an alloy it also counts how the atoms share the space.", "Our own script averages the atoms' charges, and gives any maximum of the density on a bond between two like atoms of a non-metal or metalloid to those atoms.", "The remaining notes are on the crystal's structure and ground state.", "The gap in r²SCAN+rVV10 is typically 20 to 30% too narrow, by our tests."], "values": {"mean_charges_e": {"K": 0.9, "C": 1.25, "O": -1.24, "N": -1.33, "H": 0.31, "Br": -0.75}, "charges_of_unlike_sites_e": {"C1": -0.06, "C2": 1.53, "C3": 1.53, "C4": 2.0, "H1": 0.13, "H2": 0.13, "H3": 0.5, "H4": 0.5}, "mean_basin_volumes_Å3": {"K": 20.2, "C": 5.6, "O": 18.5, "N": 14.3, "H": 4.0, "Br": 40.5}}, "structure": {"cell": {"a": 7.977, "b": 7.083, "c": 14.429, "beta": 115.18}, "sites": [["K", "4e", 0.0006, 0.0531, 0.3039], ["C", "4e", 0.1815, 0.6193, 0.511], ["C", "4e", 0.2644, 0.6162, 0.6254], ["C", "4e", 0.2968, 0.7024, 0.4632], ["C", "4e", 0.4329, 0.1789, 0.8726], ["O", "4e", 0.1714, 0.5969, 0.6734], ["O", "4e", 0.2327, 0.7477, 0.3729], ["O", "4e", 0.2647, 0.1917, 0.8248], ["N", "4e", 0.4547, 0.6286, 0.6738], ["N", "4e", 0.4825, 0.7159, 0.5241], ["H", "4e", 0.0471, 0.6901, 0.4806], ["H", "4e", 0.1563, 0.0288, 0.9855], ["H", "4e", 0.4342, 0.2717, 0.0079], ["H", "4e", 0.4796, 0.1177, 0.7476], ["Br", "4e", 0.2532, 0.0999, 0.5747]], "relaxed_in": "r²SCAN+rVV10", "starting_structure": "a measured one from the Crystallography Open Database"}, "ground_state": {"method": "r²SCAN+rVV10", "program": "our DFT code", "energy_above_hull_meV_per_atom": 87, "magnetic_order": "none"}, "run_times": {"this_property": ["Our DFT code, r²SCAN+rVV10 single point with Bader charges (60 atoms, 60 k-points): 44 s on 16 vCPUs (AMD EPYC)."]}}